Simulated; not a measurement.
{"formula": "LiH2As3O9", "space_group": "P2_1/c", "property": "effective masses", "method": {"name": "r²SCAN without spin–orbit coupling or phonons, as the bare bands' conductivity masses, averaged over each edge's carriers at 300 K", "program": "The DFT code and BoltzTraP2 26.3.1", "known_error": "We have no test on bands as narrow as its holes', whose masses depend strongly on the functional, and whose real carriers often hop as small polarons, while in our tests the electrons' masses of 12 semiconductors were 8% off HSE06's."}, "notes": ["A carrier's mass is the harmonic mean over directions.", "The distance to the next band is the least at one k-point, among the states within 0.1 eV of the edge.", "A density-of-states mass gives the effective density of states at 300 K, and can lie under the conductivity mass where a band isn't parabolic.", "Values are capped at 50 mₑ. A heavier mass is only rough, and the interpolation's noise can make it far too light.", "Coordinates of k are in the reciprocal axes of the conventional cell.", "The remaining notes are on the crystal's structure and ground state.", "The gap in r²SCAN is typically 20 to 30% too narrow, by our tests."], "structure": {"cell": {"a": 9.69, "b": 8.612, "c": 10.15, "beta": 119.66}, "sites": [["Li", "4e", 0.122, 0.1058, 0.0045], ["H", "4e", 0.164, 0.2369, 0.786], ["H", "4e", 0.2432, 0.5794, 0.0368], ["As", "4e", 0.0963, 0.7408, 0.3611], ["As", "4e", 0.42, 0.6216, 0.4072], ["As", "4e", 0.4302, 0.1808, 0.7522], ["O", "4e", 0.0704, 0.6164, 0.4687], ["O", "4e", 0.0743, 0.2194, 0.8064], ["O", "4e", 0.1525, 0.5758, 0.9337], ["O", "4e", 0.2137, 0.6733, 0.2901], ["O", "4e", 0.2631, 0.2241, 0.1907], ["O", "4e", 0.375, 0.0602, 0.9708], ["O", "4e", 0.4065, 0.5194, 0.239], ["O", "4e", 0.4234, 0.7279, 0.5674], ["O", "4e", 0.4816, 0.7007, 0.8568]], "relaxed_in": "r²SCAN", "starting_structure": "a measured one from the Crystallography Open Database"}, "values": {"electron_mass_mₑ": 0.6, "electron_masses_by_direction_mₑ": {"at 12° from c": 0.52, "along b": 0.56, "at 12° from the normal to the bc plane": 0.8}, "electron_density_of_states_mass_mₑ": 0.6, "effective_density_of_conduction_states_at_300_K_per_cm3": 1.2e+19, "conduction_bottom_at": "Γ", "distance_to_the_next_conduction_band_eV": 1.09, "hole_mass_mₑ": 15, "hole_masses_by_direction_mₑ": {"along c": 7.1, "along b": 20, "normal to the bc plane": "over 50"}, "hole_density_of_states_mass_mₑ": 11, "effective_density_of_valence_states_at_300_K_per_cm3": 8.7e+20, "valence_top_at": "zone-boundary point k = (0.5, 0, 0)", "distance_to_the_next_valence_band_eV": 0.0}, "ground_state": {"method": "r²SCAN", "program": "dft", "energy_above_hull_meV_per_atom": 3, "magnetic_order": "none"}, "notes_on_the_results": {"notes": ["The valence band comes within 0.02 eV of its top at Γ too.", "Holes, whose edge lies at the zone-boundary point k = (0.5, 0, 0): 7.07 mₑ along c, 19.7 along b and 71 normal to the bc plane, with a harmonic mean of 14.5. Their band comes within 0.02 eV of that edge at Γ, where the gap counts as direct. Their density-of-states mass, with all bands and valleys, is 10.6 mₑ. At the edge's own wavevector, the next band lies 0.09 eV lower. Among the states within 0.1 eV of the edge, that vertical distance falls to zero."]}, "run_times": {"this_property": ["r²SCAN single point with band energies, 5 runs (60 atoms, 16 k-points): from 22 s (bands at 33 k-points) to 3.4 min (bands at 320 k-points) on 16 vCPUs, summing to 7.7 min.", "BoltzTraP2, band interpolation and Boltzmann transport (60 atoms, 17 bands, 301 irreducible k-points): 7 s on 4 vCPUs (AMD EPYC).", "Together these used 2.1 vCPU-hours."]}}